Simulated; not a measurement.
{"formula": "Cu2WO4", "space_group": "P-1", "property": "lattice thermal conductivity", "of": {"temperature_K": 300}, "method": {"name": "the phonons' Boltzmann equation with three-phonon, four-phonon and isotope scattering, and wave-like tunnelling between branches, on forces from r²SCAN", "program": "The DFT code, and phono3py 4.13, with our own scripts for the force constants, the four-phonon rates and the isotopes' scattering", "known_error": "In our test of r²SCAN near 300 K on 44 crystals that are bonded in three dimensions, it lay typically 13% above single crystals' measured values and 50% above polycrystals', and one in ten was off by a factor of 2. Our first tests had four-phonon rates from the quartic constants alone. With this record's method, on r²SCAN's or r²SCAN+rVV10's forces from the DFT code, 68 crystals' conductivities near 300 K lay a median of 12% above their measured values, and missed them by a factor of 1.3 on average. Most of those have no molecular ion."}, "notes": ["The crystal is taken as perfectly ordered, and any mixing of its elements on one kind of site, as in a solid solution, would usually lower the conductivity, and greatly if their masses differ widely.", "The conductivity is a mean over directions, for the perfect lattice as it is at 0 K, whether or not that survives to this temperature.", "The force constants were fitted to the forces in 142 randomly displaced supercells, with Born charges found by perturbation theory with r²SCAN.", "The strongest bonds set the cubic forces' share, which says little of a loosely held atom.", "The carriers' medians are weighted by the heat that each mode carries, and that of the free path needn't be the product of the other two. These medians follow whichever modes still carry the heat, so more scattering can raise them.", "The carriers' speed along a direction is only its part that way, and the figures that name no direction are of the mean.", "Branches are counted from the lowest at each wavevector.", "The phonons' mesh has 225 wavevectors, and a listed mode's share of the heat is that of all its equivalent wavevectors together. The modes nearest Γ also stand for the longer waves that the mesh misses, so their shares, and those of the lowest frequencies, depend on the mesh.", "Tunnelling between branches is in the conductivity, and is left out of the shares of the heat and of the medians.", "An element's sites are numbered in the order in which the structure lists them.", "Wavevectors q are in the reciprocal axes of the conventional cell.", "The values leave out spin–orbit coupling.", "The remaining notes are on the crystal's structure and ground state.", "r²SCAN binds monovalent Cu in oxides too weakly against divalent Cu and the metal, by about 0.1 eV for each Cu atom in our test against measurement. So it makes Cu₂O unstable against CuO and Cu, though the real one is stable.", "r²SCAN puts Cu's and Ag's filled d levels too high, so such a compound's gap is typically 0.8 to 1.5 eV too narrow, and can close."], "caution": "The crystal's structure or ground state is in some doubt; see the notes after the results.", "values": {"conductivity_W_per_m_K": 1.2, "conductivity_by_axis_W_per_m_K": {"a": 1.6, "b": 0.94, "c": 1.3}, "principal_conductivities_W_per_m_K": [0.73, 1.2, 1.7], "isotopically_pure_conductivity_W_per_m_K": 1.2, "conductivity_in_100_nm_grains_W_per_m_K": 1.1, "conductivity_by_axis_within_one_100_nm_grain_W_per_m_K": {"a": 1.5, "b": 0.84, "c": 1.1}, "frequency_below_which_heat_is_carried_in_100_nm_grains_cm-1": {"50%": 42, "90%": 237}, "percent_of_heat_by_the_lowest_three_branches_in_100_nm_grains": 61, "lattice_thermal_diffusivity_mm2_per_s": 0.48, "isochoric_heat_capacity_MJ_per_m3_K": 2.57, "heat_carriers": {"median_free_path_nm": 8.6, "median_speed_km_per_s": 1.6, "median_lifetime_ps": 4.9, "percent_of_heat_capacity_that_carries_half_the_heat": 0.94}, "heat_carriers_along_the_best_direction": {"median_speed_km_per_s": 1.3, "median_lifetime_ps": 4.9, "percent_of_heat_capacity_that_carries_half_the_heat": 0.64}, "heat_carriers_along_the_worst_direction": {"median_speed_km_per_s": 0.86, "median_lifetime_ps": 6.9, "percent_of_heat_capacity_that_carries_half_the_heat": 0.45}, "frequency_below_which_heat_is_carried_cm-1": {"50%": 37, "90%": 225}, "percent_of_heat_by_frequency_cm-1": {"0 to 50": 64, "50 to 100": 13, "100 to 150": 6, "150 to 200": 5, "200 to 250": 5, "250 to 300": 2, "300 to 350": 1, "over 350": 4}, "percent_of_heat_by_branch": {"1": 21, "2": 27, "3": 18, "4": 3, "5": 1, "6": 2, "7 to 84": 28}, "modes_that_carry_the_most_heat": [{"branch": 2, "at": "q = (0, 1/5, 0)", "equivalent_wavevectors": 2, "frequency_cm-1": 17, "speed_km_per_s": 2.0, "lifetime_ps": 31, "percent_of_heat": 3.1}, {"branch": 3, "at": "q = (1/9, 1/5, 0)", "equivalent_wavevectors": 2, "frequency_cm-1": 30, "speed_km_per_s": 3.0, "lifetime_ps": 15, "percent_of_heat": 2.6}, {"branch": 3, "at": "q = (0, 1/5, 0)", "equivalent_wavevectors": 2, "frequency_cm-1": 26, "speed_km_per_s": 3.7, "lifetime_ps": 7.4, "percent_of_heat": 2.4}, {"branch": 1, "at": "q = (0, 1/5, −1/5)", "equivalent_wavevectors": 2, "frequency_cm-1": 17, "speed_km_per_s": 1.9, "lifetime_ps": 24, "percent_of_heat": 2.0}, {"branch": 3, "at": "q = (1/9, 0, 0)", "equivalent_wavevectors": 2, "frequency_cm-1": 31, "speed_km_per_s": 4.8, "lifetime_ps": 4.9, "percent_of_heat": 1.8}, {"branch": 1, "at": "q = (1/9, 0, 0)", "equivalent_wavevectors": 2, "frequency_cm-1": 12, "speed_km_per_s": 1.8, "lifetime_ps": 34, "percent_of_heat": 1.8}, {"branch": 2, "at": "q = (1/9, 0, 0)", "equivalent_wavevectors": 2, "frequency_cm-1": 13, "speed_km_per_s": 2.2, "lifetime_ps": 23, "percent_of_heat": 1.8}, {"branch": 2, "at": "q = (0, 1/5, −1/5)", "equivalent_wavevectors": 2, "frequency_cm-1": 19, "speed_km_per_s": 2.3, "lifetime_ps": 14, "percent_of_heat": 1.7}], "heat_capacity_weighted_anharmonic_linewidth_percent_of_frequency": 3.2, "cubic_forces_at_classical_thermal_displacements_percent_of_harmonic": 18, "four_phonon_percent_of_heat_carrying_phonons_scattering": 13, "tunnelling_percent_of_conductivity": 28}, "structure": {"cell": {"a": 5.861, "b": 7.89, "c": 8.142, "alpha": 110.19, "beta": 95.1, "gamma": 93}, "sites": [["Cu", "1a", 0, 0, 0], ["Cu", "1b", 0, 0, 0.5], ["Cu", "2i", 0.1283, 0.3617, 0.0481], ["Cu", "2i", 0.143, 0.2423, 0.3368], ["Cu", "2i", 0.2193, 0.7041, 0.4013], ["W", "2i", 0.3475, 0.638, 0.7747], ["W", "2i", 0.4913, 0.072, 0.8201], ["O", "2i", 0.1341, 0.6645, 0.6025], ["O", "2i", 0.1389, 0.5415, 0.8754], ["O", "2i", 0.2493, 0.0652, 0.6696], ["O", "2i", 0.2801, 0.8215, 0.2472], ["O", "2i", 0.2921, 0.9226, 0.9488], ["O", "2i", 0.4196, 0.2871, 0.0086], ["O", "2i", 0.4342, 0.1735, 0.2867], ["O", "2i", 0.489, 0.4536, 0.658]], "relaxed_in": "r²SCAN", "starting_structure": "a calculated one from the Materials Project"}, "ground_state": {"method": "r²SCAN", "program": "dft", "energy_above_hull_meV_per_atom": 54, "magnetic_order": "none"}, "notes_on_the_results": {"notes": ["The isotopes' scattering is by Tamura's formula, with each atom's density of modes from our own sum over 11,904 wavevectors, in place of phono3py's widths.", "The four-phonon rates are our own sum of the golden rule. Beside the quartic constants, their amplitude has the cubic ones in second order, which cancel much of the quartic term where stiff bonds swing.", "Resonances, which the three-phonon rates already count, are subtracted from the four-phonon ones, and a rate that then falls below zero is set to zero.", "The direction of the lowest principal value lies 16° from the normal to a and c.", "The conductivity would be 13% higher without four-phonon scattering, and unchanged in the relaxation-time approximation.", "Our own correction for the longest sound waves, which phono3py's mesh samples poorly, gives 11% of the conductivity.", "The grains' walls are taken to scatter every phonon. The conductivity in grains includes 0.35 W/(m K) of tunnelling, which was calculated again with the walls' scattering added to the modes' widths. The values by axis within one grain include tunnelling.", "Tunnelling isn't calculated again for the mean values without four-phonon scattering and with one isotope of each element, but is held at 0.35 W/(m K).", "By the fitted force constants, the lowest optical mode at Γ is 50 cm⁻¹, with 48% of its kinetic energy on W (27% on W1 and 21% on W2), 35% on Cu (17% on Cu3 and 14% on Cu4) and 17% on O; and the lowest mode of the waves that double the cell, at q = (0, 1/2, 0), is 30 cm⁻¹, with 48% of its kinetic energy on W (26% on W2 and 22% on W1), 36% on Cu (11% on Cu3) and 17% on O. Under 40 cm⁻¹ the fit can be off by tens of cm⁻¹, and can hide a weak instability. A mode can be low because its atoms are heavy, so these shares needn't show which atom is held most loosely.", "A separate calculation of its harmonic spectrum, by frozen waves, found no imaginary mode at its own wavevectors.", "The remaining notes are on the crystal's structure and ground state.", "Learned potentials relaxed some other structures of this formula and put them higher, and DFT didn't calculate them, so one may still be lower."]}, "run_times": {"this_property": ["Drawing of randomly displaced supercells: 10 s on 4 vCPUs (Intel Xeon).", "r²SCAN single point, 146 runs: from 11 s (84 atoms, 4 k-points) to 2.0 min (140 atoms, 6 k-points) on 16 vCPUs, summing to 81 min.", "r²SCAN DFPT permittivity and Born charges with their ground state (28 atoms, 72 k-points, further k-points of its own for the field's response): 86 s on 16 vCPUs (AMD EPYC).", "phono3py and our own script, phonon Boltzmann transport with three-phonon scattering and randomly sampled four-phonon processes, after a fit of force constants to given forces (28 atoms, 225 three-phonon q-points): 20 min on 60 vCPUs (Intel Xeon).", "Together these used 42 vCPU-hours."]}}